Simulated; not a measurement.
{"formula": "BaNd2CuO5", "space_group": "P4/mbm", "property": "relaxed structure and ground state", "method": {"name": "r²SCAN0", "program": "our DFT code", "in_general": "The crystal is relaxed with density functional theory in our DFT code, a plane-wave PAW code, using r²SCAN0, a hybrid of r²SCAN with a quarter of exact exchange, with spin. DFT starts from a learned potential's guess (PET-MAD or PET-OMat) where that lies near the starting structure, and from the starting structure too where the guess goes far. A few collinear magnetic orders are tried wherever a moment survives, and the relaxation keeps the starting symmetry unless such an order lowers it. All this is at 0 K, for perfectly ordered crystals, without zero-point energy, spin–orbit coupling, a Hubbard U or long-range dispersion forces. Here r²SCAN relaxes each crystal first and searches its magnetic orders. r²SCAN0 then relaxes it again on a coarser k-mesh, and its energy is corrected to the usual mesh by the change that r²SCAN shows between the two. In HSE06, where we tested it, that leaves an error of about 2 meV per atom in an insulator, and up to 20 in a metal. Where both functionals give a crystal no moments and a gap of over 0.15 eV, and r²SCAN shows that the coarser mesh displaces its structure, that is corrected in the same way.", "caveats": ["Holding 4f in the core can leave false steps in formation energy against La and Lu, which keep it in the valence. We haven't measured them in r²SCAN0. A frozen 4f shell overstates the lanthanides' contraction. In our r²SCAN tests against measured cells, insulators' volumes were typically 2% too large with Pr or Nd and 1 to 2% too small with Dy to Tm, against 0.5% too large with Y, La or Lu.", "Our PAW files hold the 4f electrons of Nd in the core, as those of a trivalent ion, so its 4f moments and levels are left out unless a method treats that shell by name."]}, "notes": ["Nd is calculated as trivalent, with its 4f electrons held in the core, so their moment and levels are left out. Its PAW file is pslibrary's, regenerated by Quantum ESPRESSO 7.5's atomic code with an added f projector that was set by agreement with VASP.", "Holding 4f in the core can leave false steps in formation energy against La and Lu, which keep it in the valence. We haven't measured them in r²SCAN0. A frozen 4f shell overstates the lanthanides' contraction. In our r²SCAN tests against measured cells, insulators' volumes were typically 2% too large with Pr or Nd and 1 to 2% too small with Dy to Tm, against 0.5% too large with Y, La or Lu."], "structure": {"cell": {"a": 6.69, "c": 5.802}, "sites": [["Ba", "2a", 0, 0, 0], ["Nd", "4h", 0.1723, 0.6723, 0.5], ["Cu", "2d", 0, 0.5, 0], ["O", "2b", 0, 0, 0.5], ["O", "8k", 0.3612, 0.8612, 0.2408]], "relaxed_in": "r²SCAN0", "starting_structure": "a measured one from the Crystallography Open Database", "before_relaxation": {"space_group": "P4/mbm", "cell": {"a": 6.703, "c": 5.819}, "sites": [["Ba", "2a", 0, 0, 0], ["Nd", "4h", 0.1739, 0.6739, 0.5], ["Cu", "2d", 0, 0.5, 0], ["O", "2b", 0, 0, 0.5], ["O", "8k", 0.362, 0.862, 0.237]]}}, "values": {"volume_Å3_per_atom": 14.43, "density_g_per_cm3": 7.28, "formation_energy_eV_per_atom": -2.945, "band_gap_eV": 4.76, "least_direct_gap_eV": 4.98, "magnetic_order_without_4f_moments": "ferromagnetic", "net_spin_moment_without_4f_moments_μB_per_formula_unit": 1.0, "largest_atomic_spin_moment_without_4f_moments_μB": 0.73}, "measured": ["Measured at an unlisted temperature: a = 6.703 Å and c = 5.819 Å (Monatshefte für Chemie 117, 465, 1986; COD 2002119). The relaxed volume is 0.7% smaller. In the measured cell, the relaxed fractional coordinates put every atom within 0.03 Å of its measured place."], "notes_on_the_results": {"notes": ["Relaxed BaNd₂CuO₅: space group P4/mbm, 18 atoms in the primitive cell, 14.43 Å³ per atom, 7.28 g/cm³", "Neighbours: Ba has 10 O (2 at 2.90 and 8 at 2.94 Å). Nd has 8 O (2 at 2.34, 2 at 2.48 and 4 at 2.58 Å). Cu has 4 O at 1.92 Å [CuO₄ square, angles 86 to 94°]. O1 has 4 Nd at 2.48 Å and 2 Ba at 2.90 Å. O2 has 1 Cu at 1.92 Å, 3 Nd (1 at 2.34 and 2 at 2.58 Å) and 2 Ba at 2.94 Å. The shortest Nd–Nd distance is 3.26 Å, Nd–Cu 3.33 Å, Ba–Cu 3.35 Å and Ba–Nd 3.81 Å.", "Formation energy: −2.945 eV per atom, from bcc Ba (space group Im-3m), double hcp Nd (space group P6_3/mmc), fcc Cu (space group Fm-3m) and O₂ molecules.", "Magnetism: ferromagnetic, with a net moment of 1.00 μB per formula unit (μ₀M = 0.090 T). The moments within atomic spheres, whose radii are about 0.4 of each atom's shortest bond and so grow with it, are Cu 0.73, O2 0.08 μB. Nd's 4f moment is left out, since its 4f electrons are held in the core. r²SCAN searched the magnetic orders from nine collinear starts, and its best with opposed spins was then relaxed in r²SCAN0, as were parallel spins. In r²SCAN0 it lies 0.2 meV per Cu below them, which is too little to rank them. In r²SCAN itself, the best order with opposed spins lies 0.2 meV per Cu below parallel spins.", "r²SCAN had relaxed the crystal to 14.61 Å³ per atom.", "Band gap (r²SCAN0): 4.76 eV, indirect, from M to Γ. Both edges belong to the majority spin. The least direct gap within one spin is 4.98 eV, at Γ. On this structure r²SCAN's gap is 1.56 eV, from M to a point near k = (0.3, 0.27, 0.5), and its least direct gap within one spin is 2.48 eV. Here k is in the reciprocal axes of the conventional cell."]}, "run_times": {"this_calculation": ["The learned potential PET-OMat, first guess at the structure, which DFT may not use (18 atoms): 7 s on 4 vCPUs (AMD EPYC).", "Our DFT code, r²SCAN single point, 16 runs: from 5 s (18 atoms, 24 k-points, light settings) to 28 s (36 atoms, 12 k-points, spin-polarised, light settings) on 4 vCPUs, summing to 4.3 min.", "Our DFT code, r²SCAN single point, 2 runs (36 atoms, 72 k-points, spin-polarised): 16 to 70 s each on 16 vCPUs.", "Our DFT code, r²SCAN relaxation (18 atoms, 36 k-points, spin-polarised, 6 steps): 11 s on 16 vCPUs (Intel Xeon).", "Our DFT code, r²SCAN0 single point, 2 runs (18 atoms, 36 k-points, spin-polarised): 3.5 to 4.1 min each on 16 vCPUs.", "Our DFT code, r²SCAN0 single point, 2 runs (36 atoms, 18 k-points, spin-polarised): 3.8 to 7.0 min each on 32 vCPUs (Intel Xeon).", "Our DFT code, PBEsol+U single point, 4 runs (spin-polarised): from 7 s (18 atoms, 3×3×3 k-mesh) to 14 s (36 atoms, 8 k-points) on 4 vCPUs (AMD EPYC), summing to 40 s.", "Our DFT code, PBEsol+U search for the lowest filling of the orbitals, 2 runs (spin-polarised, light settings): 5 s (18 atoms, 3×3×3 k-mesh) and 7 s (36 atoms, 8 k-points) on 4 vCPUs (AMD EPYC).", "Our DFT code, r²SCAN0 relaxation (36 atoms, 18 k-points, spin-polarised, 5 steps): 13 min on 32 vCPUs (Intel Xeon).", "Our DFT code, r²SCAN0 relaxation (18 atoms, 36 k-points, spin-polarised, 5 steps): 13 min on 16 vCPUs (AMD EPYC).", "Our DFT code, r²SCAN single point with band energies, 3 runs (18 atoms, 144 k-points, spin-polarised): from 11 s (bands at 21 k-points) to 24 s (bands at 44 k-points) on 16 vCPUs, summing to 47 s.", "Our DFT code, r²SCAN0 single point with band energies (18 atoms, 36 k-points, bands at 5 k-points, spin-polarised): 2.9 min on 16 vCPUs (AMD EPYC).", "Together these used 20 vCPU-hours."]}}